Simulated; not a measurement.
{"formula": "Pd8Ga2Si", "space_group": "C2/m", "property": "relaxed structure and formation energy", "method": {"name": "r²SCAN", "program": "dft", "known_error": "On alloys and other crystals with few anions or none in our tests, it missed measured formation enthalpies by 0.05 eV per atom and volumes by 1.5% on average. Its competing phases and elements may have used any of our builds. Put on one zero, their energies agreed within 0.13 meV per atom in nine of ten, but about one magnetic run in fifty ended in another state."}, "notes": ["A learned potential took the relaxation's first steps, and DFT finished it. No distortion of lower symmetry was looked for, except any that an order of spins or orbitals brings, so the crystal may be unstable against one.", "The hull is built from a list of measured and predicted phases of these elements, in the same method. Most of those were relaxed by a learned potential and then loosely by DFT, which in a few left the potential's cell as it was.", "In our tests the cohesive energies of 22 transition metals missed by 0.4 eV per atom on average, and a compound carries its elements' errors in proportion.", "The states at the Fermi level are averaged over about 0.1 eV.", "A label such as Pd1 counts that element's sites, in the structure's order.", "The formation energy is relative to fcc Pd (ferromagnetic in r²SCAN, unlike the real metal; the moments lower that metal by about 10 meV per Pd atom), α-Ga and diamond Si.", "Our list of phases has no other structure of this formula, so none was compared."], "values": {"formation_energy_eV_per_atom": -0.548, "energy_above_hull_meV_per_atom": 36, "cohesive_energy_eV_per_atom": 4.47, "band_gap_eV": 0.0, "states_at_fermi_level_per_eV_per_atom": 0.32, "unenhanced_sommerfeld_coefficient_mJ_per_K2_per_mol_of_atoms": 0.76, "density_g_per_cm3": 10.32, "volume_Å3_per_atom": 14.91, "magnetic_order": "none", "dimensions_of_bonding": 3, "is_polar": false, "nearest_neighbours_Å": {"Pd–Si": 2.38, "Pd–Ga": 2.47}, "neighbours": {"Pd1": "1 Si at 2.44 Å, 2 Ga at 2.68 Å and 9 Pd at 2.77 to 3.16 Å", "Pd2": "1 Si at 2.38 Å, 3 Ga (2 at 2.54 and 1 at 2.66 Å) and 7 Pd at 2.73 to 2.88 Å", "Pd3": "4 Ga (1 at 2.47, 2 at 2.61 and 1 at 3.09 Å) and 8 Pd at 2.73 to 2.91 Å", "Pd4": "2 Si at 2.47 Å, 1 Ga at 2.52 Å and 8 Pd at 2.77 to 3.16 Å", "Ga": "10 Pd (9 at 2.47 to 2.68 and 1 at 3.09 Å)", "Si": "8 Pd (2 at 2.38, 2 at 2.44 and 4 at 2.47 Å) [cube]"}, "shortest_distances_of_other_pairs_Å": {"Ga–Ga": 3.76}, "lowest_mixture_of_other_formulas": [{"formula": "Pd13Ga5", "space_group": "C2/m", "share_of_atoms": 0.545, "formation_energy_eV_per_atom": -0.558, "structure_is_from": "the Materials Project"}, {"formula": "Pd3Si", "space_group": "Pnma", "share_of_atoms": 0.364, "formation_energy_eV_per_atom": -0.608, "structure_is_from": "the Materials Project"}, {"formula": "Pd2Ga", "space_group": "Pnma", "share_of_atoms": 0.091, "formation_energy_eV_per_atom": -0.645, "structure_is_from": "the Materials Project"}], "energy_above_that_mixture_meV_per_atom": 36}, "structure": {"cell": {"a": 15.399, "b": 4.046, "c": 5.474, "beta": 105.88}, "sites": [["Pd", "4i", 0.0986, 0, 0.433], ["Pd", "4i", 0.151, 0, 0.9694], ["Pd", "4i", 0.2854, 0, 0.6933], ["Pd", "4i", 0.4773, 0, 0.2337], ["Ga", "4i", 0.3182, 0, 0.2755], ["Si", "2a", 0, 0, 0]], "relaxed_in": "r²SCAN", "before_relaxation": {"source": "a calculated one from the Alexandria database", "space_group": "C2/m", "cell": {"a": 15.476, "b": 4.095, "c": 5.526, "beta": 105.96}, "sites": [["Pd", "4i", 0.0989, 0, 0.4343], ["Pd", "4i", 0.1506, 0, 0.9687], ["Pd", "4i", 0.2865, 0, 0.6951], ["Pd", "4i", 0.4782, 0, 0.2342], ["Ga", "4i", 0.318, 0, 0.2749], ["Si", "2a", 0, 0, 0]]}}, "notes_on_the_results": {"notes": ["No lower state came from starting with parallel spins."]}, "run_times": {"relaxation_and_ground_state": ["The learned potential PET-MAD, first guess at the structure, which DFT may not use (11 atoms): 11 s on 4 vCPUs (Intel Xeon).", "r²SCAN single point, 2 runs (11 atoms): 7 s (200 k-points, light settings) and 20 s (72 k-points, spin-polarised) on 4 vCPUs (AMD EPYC).", "r²SCAN single point, 3 runs (11 atoms): from 5 s (200 k-points, spin-polarised, light settings) to 13 s (576 k-points) on 16 vCPUs, summing to 28 s.", "r²SCAN relaxation (11 atoms, 243 k-points, 7 steps): 22 s on 16 vCPUs (Intel Xeon).", "r²SCAN single point with band energies (11 atoms, 280 k-points, bands at 372 k-points): 12 s on 16 vCPUs (AMD EPYC).", "Together these used 19 vCPU-minutes."]}}